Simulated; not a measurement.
{"step": "H in the O vacancy → the vacancy + H on a nearby anion, in a cell of charge +1", "site": "a vacancy of O", "place": "0.9 Å into the amorphous HfO₂ from interface 2, the first interface of SiO₂ with HfO₂", "stack": "HfO₂/SiO₂ on Si(110)", "series": ["the step H in the O vacancy → the vacancy + H on a nearby anion, in a cell of charge +1, at the O vacancy of amorphous HfO₂ in a stack of HfO₂/SiO₂ on Si(110), by its depth at interface 2, the first interface of SiO₂ with HfO₂"], "model": "The clean cell has 290 atoms and is 10.9 × 11.5 Å in the plane. It repeats 15 Å of Si, 5 Å of amorphous SiO₂, 10 Å of amorphous HfO₂ and 5 Å of amorphous SiO₂, with no vacuum. The cell is a periodic stack of 15 Å of Si(110), at its own r²SCAN lattice in the plane, and 10 Å of amorphous HfO₂, of about 8.9 g/cm³, with 5 Å of amorphous SiO₂ between them on each side. The channel's two faces have 20 Si–O and 4 Si–H bonds. The film has just enough oxygen to close every shell. The learned potentials NEP89 and PET-MAD melted the film and cooled it over about 160 ps, with restraints that kept the faces' chosen bonds, the layers and a small dipole, and kept it from crystallising. It was chosen from several such quenches for a clean gap and a weak field in the channel, in r²SCAN. r²SCAN made and undid 24 defects in it, to let it settle, and relaxed its atoms and its period. A real interface has many local structures, and this is only one model.", "method": "Plane-wave PAW DFT in our DFT code, with waves that fade out about a cutoff of 510 eV and end at 561, the one k-point (¼, ¼, ¼) and 0.01 eV of Gaussian smearing. A model of springs sketched routes for this step, with its possible partners and the sides from which they meet. A learned potential followed those, and proposed 4 routes. The meta-GGA r²SCAN took a single point at each one's top, and relaxed the ends of each, with all atoms free in a fixed lattice. It ran a climbing-image nudged elastic band of five inner images on 3 of them, and the one with about the lowest top is given, with a preference for the named bonds and for low ends. The screened hybrid HSE06 then relaxed that route's ends and band again. The values in the double range-separated hybrid HISS are single points on HSE06's structures. A charge's periodic images are removed by this study's own solution of Komsa and Pasquarello's model for layered dielectrics. A band edge is the bulk's in the same functional, lined up by the potential in its layer. Every functional's start, top and end were solved with a search for lower electronic states. This is one step at one site of one model, and another mechanism can be lower. The energies have no vibrations, tunnelling or temperature.", "known_errors": "Against 10 measured activation energies of H₂'s reaction with dangling bonds and of the H's loss, with zero-point terms, HSE06 was 0.35 eV off on average (16% of their size). That missed our marks, but beat predicting no change between like cases. The others' mean misses were: HISS 0.36 eV (17%), r²SCAN 0.39 eV (18%). At the Si and Ge of a channel, its barriers counted from H₂ in the gas were on average 0.33 eV too low (21%), and its energies to free an H atom 0.48 eV too high (18%). Some of the measured barriers count from H₂ dissolved in the oxide, which could move that first error by 0.1 eV (6%) either way. Those are all in Si, SiGe, SiC or SiO₂, and no other material's, passivant's or step's energy was checked. In 162 cases drawn at random, a wider search from another seed found a top over 0.1 eV lower in r²SCAN for 11, by up to 1.05 eV (65% of its barrier). In 124 cases, VASP's r²SCAN barrier on the same structures differed by 0.01 eV on average (0.9%).", "notes": ["In r²SCAN another route's end, with the products placed otherwise, lies 0.06 eV under this one's, so the barrier from there is that much higher."], "conventions": "The reaction energy is the end's less the start's. Each is this route's own local minimum, with the reactants or the products side by side, and their lowest form can lie well under it. Atoms keep their numbers in the clean stack, but for added ones and the site's own H, which follow those, and z runs across the layers. Each near atom is given in one periodic image, so a bond may cross the cell's edge. An IAO charge is an atom's charge in our DFT code's intrinsic atomic orbitals. This thin cell's gap is wider than the bulk's, so it can hold a carrier on atoms that it would leave in a thick layer.", "bonds_in_HSE06": {"broken": ["Hf184–H291", "Hf241–H291", "Hf275–H291"], "formed": ["O242–H291"]}, "barrier_eV": {"HSE06": 3.13, "HISS": 3.38, "r²SCAN": 3.17}, "reverse_barrier_eV": {"HSE06": 1.37, "HISS": 1.54, "r²SCAN": 1.29}, "reaction_energy_eV": {"HSE06": 1.76, "HISS": 1.84, "r²SCAN": 1.88}, "agreement_of_the_functionals": {"spread_of_the_barrier": "0.25 eV, or 8% of HSE06's barrier", "all_give_the_reaction_energy_one_sign": true}, "paths": {"HSE06": {"distance_along_it_angstrom": [0.0, 0.63, 1.28, 1.98, 2.57, 3.09, 3.55], "uncorrected_energy_eV": [0.0, 0.18, 1.22, 3.13, 2.33, 1.83, 1.77], "lengths_angstrom": {"Hf184–H291": [2.0, 2.07, 2.58, 3.15, 3.68, 4.15, 4.35], "Hf241–H291": [2.32, 2.31, 2.41, 2.71, 2.89, 3.13, 3.28], "O242–H291": [2.81, 2.52, 2.01, 1.24, 0.99, 0.99, 0.98], "Hf275–H291": [2.23, 2.28, 2.18, 2.13, 2.4, 2.66, 2.73]}}, "r²SCAN": {"distance_along_it_angstrom": [0.0, 0.61, 1.39, 2.04, 2.6, 3.04, 3.53], "uncorrected_energy_eV": [0.0, 0.16, 1.47, 3.16, 2.48, 1.99, 1.89], "lengths_angstrom": {"Hf184–H291": [1.99, 2.06, 2.67, 3.19, 3.68, 4.09, 4.37], "Hf241–H291": [2.32, 2.3, 2.42, 2.7, 2.87, 3.07, 3.28], "O242–H291": [2.82, 2.55, 1.94, 1.23, 0.99, 0.99, 0.98], "Hf275–H291": [2.2, 2.25, 2.16, 2.14, 2.39, 2.64, 2.73]}}}, "hydrogen's_vibrations_in_r²SCAN": {"moving_atoms_with_all_others_held": ["H291"], "harmonic_modes_per_cm": {"start": [702, 950, 1524], "top": ["1435i", 1186, 1315], "end": [799, 902, 3337]}, "zero_point_energy_to_add_eV": {"barrier": {"H": -0.042, "D": -0.03}, "reverse_barrier": {"H": -0.157, "D": -0.111}, "reaction_energy": {"H": 0.115, "D": 0.082}}}, "rates": {"about": "Estimates as (kT/h) exp(−barrier/kT), with any zero-point term above, and with no entropy or tunnelling. They are for atoms that already lie as at that end, so the supply of a reactant isn't in them. A barrier under 0.15 eV has none, nor has a path with no top between its ends, or an end that is held or that lies over a dip. The isotope ratio is from the harmonic partition functions of the modes above. An error of 0.1 eV is a factor of 18 at 125 °C, and of 6 at 400 °C.", "forward at 125 °C": {"log10_per_second": {"HSE06": -26.2, "HISS": -29.3, "r²SCAN": -26.7}, "spread_in_decades": 3.1, "rate_over_that_with_D_for_every_moving_H": 1.6}, "forward at 400 °C": {"log10_per_second": {"HSE06": -10.0, "HISS": -11.8, "r²SCAN": -10.3}, "spread_in_decades": 1.8, "rate_over_that_with_D_for_every_moving_H": 1.5}, "reverse at 125 °C": {"log10_per_second": {"HSE06": -2.4, "HISS": -4.6, "r²SCAN": -1.4}, "spread_in_decades": 3.2, "rate_over_that_with_D_for_every_moving_H": 4.2}, "reverse at 400 °C": {"log10_per_second": {"HSE06": 4.1, "HISS": 2.8, "r²SCAN": 4.7}, "spread_in_decades": 1.9, "rate_over_that_with_D_for_every_moving_H": 2.5}}, "electrons_in_HSE06": {"gap of Si, eV": 1.13, "start": {"iao_charges": {"H291": -0.34, "Hf184": 1.47, "Hf275": 1.64, "Hf241": 1.57, "O242": -0.71}, "localised orbitals over the valence edge of Si": [{"eV": 2.38, "spin": "both", "filling": 0.0, "largest_shares": {"Hf241": 0.1, "Hf184": 0.08, "H291": 0.07, "O172": 0.03}}]}, "top": {"iao_charges": {"H291": 0.15, "Hf184": 1.34, "Hf275": 1.5, "Hf241": 1.47, "O242": -0.74}, "localised orbitals over the valence edge of Si": [{"eV": -0.91, "spin": "both", "filling": 1.0, "largest_shares": {"H291": 0.2, "Hf184": 0.11, "O242": 0.07, "Hf275": 0.07}}, {"eV": 2.26, "spin": "both", "filling": 0.0, "largest_shares": {"Hf241": 0.17, "Hf184": 0.16, "Hf275": 0.1, "H291": 0.07}}]}, "end": {"iao_charges": {"H291": 0.41, "Hf184": 1.25, "Hf275": 1.43, "Hf241": 1.44, "O242": -0.72}, "localised orbitals over the valence edge of Si": [{"eV": -0.37, "spin": "both", "filling": 1.0, "largest_shares": {"Hf184": 0.26, "Hf275": 0.23, "Hf241": 0.14, "O174": 0.05}}, {"eV": 2.32, "spin": "both", "filling": 0.0, "largest_shares": {"Hf241": 0.14, "Hf184": 0.1, "Hf275": 0.07, "O172": 0.03}}]}}, "ends_in_HSE06": {"start": [{"atom": "H291", "bonds_angstrom": {"Hf184": 2.001, "Hf275": 2.232, "Hf241": 2.316}, "bond_angles_degrees": [104.8, 121.9, 133.2]}, {"atom": "Hf184", "bonds_angstrom": {"O284": 1.97, "H291": 2.001, "O287": 2.061, "O243": 2.113, "O172": 2.132, "O256": 2.137, "O122": 2.41}}, {"atom": "Hf275", "bonds_angstrom": {"O163": 1.937, "O242": 2.051, "O286": 2.1, "O202": 2.11, "O174": 2.116, "H291": 2.232}}, {"atom": "Hf241", "bonds_angstrom": {"O237": 1.957, "O190": 2.009, "O270": 2.118, "O140": 2.189, "O172": 2.207, "H291": 2.316, "O174": 2.545}}, {"atom": "O242", "bonds_angstrom": {"Hf274": 1.981, "Hf275": 2.051, "Hf283": 2.057}, "bond_angles_degrees": [103.8, 109.3, 113.5]}], "end": [{"atom": "H291", "bonds_angstrom": {"O242": 0.978}}, {"atom": "Hf184", "bonds_angstrom": {"O284": 1.968, "O287": 2.044, "O243": 2.155, "O172": 2.16, "O256": 2.195, "O122": 2.509, "Hf275": 3.571}}, {"atom": "Hf275", "bonds_angstrom": {"O163": 1.915, "O174": 2.082, "O202": 2.142, "O242": 2.186, "O286": 2.285, "Hf184": 3.571}}, {"atom": "Hf241", "bonds_angstrom": {"O237": 2.012, "O190": 2.082, "O270": 2.154, "O140": 2.169, "O172": 2.187, "O174": 2.428}}, {"atom": "O242", "bonds_angstrom": {"H291": 0.978, "Hf274": 2.13, "Hf275": 2.186, "Hf283": 2.229}, "bond_angles_degrees": [97.4, 100.0, 108.0, 113.1, 113.3, 121.2]}]}, "near_atoms_in_HSE06_angstrom": {"start": {"H291": [1.2, 0.71, -0.86], "O242": [-0.85, -1.09, -0.16], "Hf275": [-0.28, -0.49, -2.03], "Hf274": [0.7, -1.93, 0.76], "O174": [-0.91, 1.43, -1.42], "O190": [-0.41, 1.52, 1.5], "Hf241": [0.61, 2.67, 0.21], "O132": [-0.13, -1.13, 2.46], "O202": [1.14, -1.98, -1.55], "O287": [2.44, -0.86, 0.78], "Hf184": [3.17, 0.53, -0.55], "Si230": [-2.51, 1.47, -1.65], "O126": [-3.23, 0.32, -0.77], "O286": [-1.91, -1.78, -2.29], "Hf195": [0.15, 0.82, 3.29], "Hf283": [-2.27, -2.57, -0.17], "O146": [-0.7, -3.54, 0.57], "O250": [-2.87, -1.85, 1.56], "O172": [2.77, 2.6, -0.24], "O284": [3.41, -0.87, -1.92], "O163": [0.22, -0.16, -3.88], "O213": [-3.32, 1.5, 1.73], "O140": [0.94, 3.89, -1.58], "O196": [-2.7, 1.15, -3.25], "O122": [3.24, 1.82, -2.59]}, "top, those over 0.1 Å from the start": {"H291": [0.0, 0.0, 0.0], "O242": [-0.82, -0.93, -0.09], "O190": [-0.5, 1.55, 1.54], "O287": [2.58, -1.02, 0.78], "Hf184": [3.08, 0.47, -0.5], "O284": [3.27, -0.83, -1.97]}, "end, those over 0.1 Å from the start": {"H291": [-1.1, -0.16, 0.54], "O242": [-0.91, -0.92, -0.05], "Hf275": [-0.12, -0.33, -2.0], "O190": [-0.5, 1.46, 1.48], "O202": [1.06, -2.05, -1.5], "O287": [2.53, -0.99, 0.77], "Hf184": [3.05, 0.48, -0.56], "O126": [-3.25, 0.42, -0.77], "O286": [-1.87, -1.78, -2.15], "O146": [-0.67, -3.53, 0.47], "O284": [3.28, -0.86, -1.98], "O163": [0.28, -0.07, -3.85]}}, "other_routes_in_r²SCAN": ["Its top lies 0.06 eV under the given one's.", "Its top lies 0.13 eV over the given one's."], "run_times": ["r²SCAN relaxation in our DFT code (290 atoms): 198 s on 16 vCPUs (AMD EPYC).", "r²SCAN single point with a search for lower states in our DFT code, 4 runs (290 atoms): 184 to 439 s each on 32 vCPUs (AMD EPYC, AMD EPYC 9755).", "sketches of the reaction's routes from a model of springs: 5 s on 2 vCPUs (AMD EPYC).", "searches for saddles and their ends with a learned potential, and not DFT (290 atoms): 38 s on one shared H100.", "r²SCAN single point in our DFT code, 4 runs (290 atoms): 101 to 198 s each on 16 vCPUs (AMD EPYC, AMD EPYC 9755, Intel Xeon).", "r²SCAN relaxation of a reaction's end in our DFT code, 8 runs (290 atoms): 159 to 778 s each on 16 vCPUs (AMD EPYC, Intel Xeon).", "r²SCAN elastic band in our DFT code, 3 runs (290 atoms): 769 to 1,054 s each on 32 vCPUs (AMD EPYC).", "HSE06 relaxation in our DFT code (290 atoms): 464 s on 32 vCPUs (AMD EPYC).", "HSE06 single point with a search for lower states in our DFT code (290 atoms): 86 s on one H200.", "HSE06 relaxation of a reaction's end in our DFT code, 2 runs (290 atoms): 466 to 757 s each on 32 vCPUs (AMD EPYC, Intel Xeon).", "HSE06 elastic band in our DFT code (290 atoms): 153 s on one H100.", "HSE06 single point with a search for lower states in our DFT code, 3 runs (290 atoms): 71 to 79 s each on one H100.", "HISS single point with a search for lower states in our DFT code, 3 runs (290 atoms): 92 to 102 s each on one H100.", "HISS single point with a search for lower states in our DFT code (290 atoms): 100 s on one H200.", "r²SCAN displacements of hydrogen in our DFT code, 3 runs (290 atoms): 387 to 1,034 s each on 16 vCPUs (AMD EPYC, Intel Xeon)."]}